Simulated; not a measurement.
{"formula": "RbZnNpTe3", "space_group": "Cmcm", "property": "magnetic ground state among collinear orders", "method": {"name": "r²SCAN+rVV10", "program": "dft", "known_error": "On compounds of Ce, Yb and the actinides in our tests, it told rightly whether a magnet has a net moment or is an antiferromagnet in 29 of 41, and gave moments to 30 of 43 that have no magnetic order."}, "notes": ["The moments are spins alone, and a site's is that within a sphere whose radius is about 0.4 of its atom's shortest bond.", "The values with spin–orbit coupling rest on a further run, with no atom moved and the spins started along c. All the others leave it out. A small change in an actinide's spin doesn't show that the coupling matters little.", "A partly filled 5f shell has several states in r²SCAN, and a calculation can end in one that is up to 0.1 eV per atom above the lowest, with another gap and another ranking of the magnetic orders.", "The moments on neptunium are the spins alone, without the orbital moment, which opposes the spin and is usually as large or larger. The real moments on neptunium, and their order, may be quite different, or they may vanish.", "With moments on an open 5f shell, the gap in r²SCAN+rVV10 was typically one to two thirds of HSE06's in our tests, both without spin–orbit coupling, which may narrow them.", "With spin–orbit coupling a gap in r²SCAN+rVV10 is usually too narrow, so it needn't be nearer the real one than the gap without."], "caution": "Some of these results are doubtful; see the notes after them.", "structure": {"cell": {"a": 4.466, "b": 15.872, "c": 11.874}, "sites": [["Rb", "4c", 0, 0.2539, 0.25], ["Zn", "4c", 0, 0.5397, 0.25], ["Np", "4a", 0, 0, 0], ["Te", "4c", 0, 0.9357, 0.25], ["Te", "8f", 0, 0.3687, 0.5649]], "relaxed_in": "r²SCAN+rVV10", "starting_structure": "a calculated one from the Alexandria database"}, "values": {"magnetic_order": "ferromagnetic", "kind_of_order_is_decided_in_this_method": false, "net_moment_μB_per_formula_unit": 4.0, "magnetisation_T": 0.22, "site_moments_μB": {"Np": 3.84}, "with_spin_orbit": {"sizes_of_spin_moments_μB": {"Np": 3.7}, "net_spin_moment_μB_per_formula_unit": 3.88}, "without_it_on_the_same_k_points": {"sizes_of_spin_moments_μB": {"Np": 3.84}, "net_spin_moment_μB_per_formula_unit": 4.0}, "list_of_orders": [{"order": "spins opposed in none of the Np–Np pairs at 4.47 Å, none at 5.94 Å and all at 8.24 Å", "energy_meV_per_magnetic_atom": -0.4}, {"order": "parallel spins", "energy_meV_per_magnetic_atom": 0}, {"order": "spins opposed in none of the Np–Np pairs at 4.47 Å, half at 5.94 Å and all at 8.24 Å", "energy_meV_per_magnetic_atom": 0.3}, {"order": "spins opposed in none of the Np–Np pairs at 4.47 Å, half at 5.94 Å and none at 8.24 Å", "energy_meV_per_magnetic_atom": 0.4}, {"order": "spins opposed in none of the Np–Np pairs at 4.47 Å, all at 5.94 Å and all at 8.24 Å", "energy_meV_per_magnetic_atom": 2.7}]}, "ground_state": {"method": "r²SCAN+rVV10", "program": "dft", "energy_above_hull_meV_per_atom": 4}, "notes_on_the_results": {"notes": ["By their coarse meshes of k-points, the list's energies can be several meV off.", "The magnetic order is undecided, since the lowest states are too close to rank with confidence. One of them has opposed spins and no net moment, and the values are for another. The pairs that Te bridges at over 140° are Np–Te–Np at 5.94 Å (142°).", "This is the lowest state found from nine collinear starts. The list's distances and energies, per Np, are from rougher runs with fewer k-points, on the structure relaxed from parallel spins. With the full k-points, and relaxed only where that promised a gain, the best other state lies 0.1 meV per Np higher. The gap depends on the order: in r²SCAN+rVV10 and on the same k-points, another state, with opposed spins and no net moment, has a gap that is 0.06 eV wider. In the rougher runs, an opposed order at +2.2 meV per Np has a gap in r²SCAN+rVV10 that is 0.54 eV wider than parallel spins'. The list leaves out further states, from +0.8 up.", "A run with spin–orbit coupling can settle in several states, so it was started both afresh and from the saved density of a run without the coupling. The start from the density gives the values with the coupling, since it ended 195 meV per Np atom below the fresh start, which had a gap of 0.14 eV. These starts can't rule out a still lower state. Each run that read the density was on the DFT code, and its time includes a repeat of the run that saved it."]}}